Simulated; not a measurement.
{"subject": "A step of wet etching: the Si–Si bond of Si(SiH₃)₂(OH)–SiH₃, attacked in water by HF₂⁻, with 3 further water molecules", "context": "The cluster is a free molecule that stands for one site of silicon, with no lattice to hold it. The etchant is met in buffered and dilute HF. Clusters and etchants are crossed systematically, so this needn't be a workable etch, and one step's rate isn't a film's etch rate.", "cluster_smiles": "O[Si:1]([SiH3])([SiH3])[SiH3:2]", "etchant_smiles": "[F-:3].F", "numbered_atoms": "1 is the centre, 2 leaves it, and 3 or an atom like it attacks. Protons on N, O, S and halogens are free to move, so the names are of the starting forms.", "total_charge": -1, "method": {"search": "A learned potential (OrbMol-v2), with a correction for the solvent that we fitted to DFT, searched at random for the complexes, intermediates and saddles, with protons passing directly or by way of the other molecules. It kept only paths on which the named etchant breaks the named bond, though a water may bind the centre too, and which leave the cluster's other bonds whole. So an attack by another of the molecules, on another bond or on a capping group may be faster. Most of that search ran on a quicker network that we taught to copy the potential, which then refined the lowest. All structures are closed shells, so no path by way of radicals, or of the solid's own electrons and holes, was searched.", "structures_and_vibrations": "B3LYP-D4 in PySCF, in a C-PCM continuum of water with SMD's radii (but at least 2 Å for metals), then converged the lowest candidates, followed each saddle downhill to both its ends by relaxations in short steps, and gave the vibrations, by differences of its forces. Its basis is def2-SVP on H to F, and def2-TZVP on heavier atoms without the main groups' f functions, with diffuse functions on N, chalcogens and halogens. Every structure, vibration and energy here is from DFT or beyond. ", "energies": "Final energies are single points by PySCF, in the def2-TZVPD basis with density fitting, in SMD's continuum of water at 25 °C, with SMD18's radii for Br and I and at least 2 Å for each metal. Elements past Kr have def2's scalar-relativistic core potentials, and there is no other relativity, no spin–orbit coupling and no counterpoise correction. The second continuum is C-PCM, with 1.2 times the van der Waals radii (1.32 Å for H, and at least 2.4 Å for metals) and no surface tensions. The values in a vacuum are on the same structures. There most ions with two or more negative charges don't bind their last electrons, which only the basis holds in. CCSD(T) is a composite estimate of its basis limit in a vacuum, with ωB97M-V's solvation energy added: Hartree–Fock in quadruple zeta, MP2's correlation extrapolated from triple and quadruple zeta (both by PySCF), and Psi4's DLPNO-CCSD(T) less its local MP2 in triple zeta, with its normal cut-offs, but for a tight one on pairs and looser ones on triples. The bases are jun-cc-pV(n+d)Z for H, B to F and Al to Cl, cc-pwCVnZ for the d block, and aug-cc-pwCVnZ less its highest diffuse shell for the heavier p block, with core potentials from Cu on. The d block's outer cores and the heavier p block's d shells are correlated, and other cores are frozen. On 14 small reactions of ours, the local approximation was 0.014 eV (0.6% of their mean size) from canonical CCSD(T) on average, and at most 0.04 eV (3%), and bound every complex a little too weakly.", "charges_and_bond_orders": "Charges, Wiberg's bond orders (both in intrinsic atomic orbitals) and frontier levels are ωB97M-V's in SMD. Atoms are numbered by their lines in that point's own structure, and angles are in degrees.", "free_energies": "A free energy adds to each method's energy the zero-point and thermal terms of a rigid rotor and harmonic oscillator, with Grimme's free-rotor entropy for soft modes, at 1 mol/L. Each state is the lowest arrangement that was found for it, with no symmetry number or entropy of conformers, so values are for one bond. Changes of conformer and of hydrogen bonds, the moves of protons away from an intermediate's centre or within the reactants' and products' complexes, and a metal's uptake of water are all taken to be fast.", "barriers_and_rates": "The barrier is the largest rise in free energy along the path, from the separate reactants, their complex, or any intermediate that is reached before that rise's top. B3LYP-D4, with estimated thermal terms, judges which minima off the path are so reached. But where such a minimum seemed deep enough to raise the barrier, and its way in lay within about 30 kJ/mol of that top, ωB97M-V at 25 °C settles it for all methods. Every method's barrier is along the path that is lowest by ωB97M-V, which needn't be its own lowest. Rates are Eyring's, with no tunnelling or recrossing. The continuum is that of pure water at 25 °C at every temperature, which is a rough stand-in for a hot or concentrated bath, and its own entropy is counted in the energy. Bringing molecules together costs a gas's entropy here, so a barrier from the separate reactants probably grows too fast with temperature, by roughly 15 kJ/mol in 100 K, and these rates give no reliable activation energy."}, "known_errors": "These calculations missed their check against measurements, in every method. On 31 measured rates of molecules in water, ωB97M-V's barriers are 13 kJ/mol (17%) off on average, which is over a hundredfold in rate. It orders 49 of 53 clearly different pairs of molecules' rates rightly, but its differences are about as far off as the measured ones are large. Against 19 etch rates of Si, Ge and their compounds, each taken as one site's barrier, it's 27 kJ/mol (30%) off, and orders only 16 of 21 clear pairs rightly, so it doesn't predict selectivities. Its 22 activation energies are 30 kJ/mol (51%) too low on average. No molecule tested an oxidation, fluoride's attack on Si, or any bond of Si or Ge but Si–O, and nothing tested HfO₂, ZrO₂, a low-k film or any III–V compound but AlN. For Si–Si and Si–H bonds, ωB97M-V's barriers are 4 kJ/mol (5%) off on average against five etch rates of silicon, in baths with no oxidant. In our own tests, three new searches in place of the one, with an earlier and less thorough way of following them up, moved 102 barriers by 4 kJ/mol (6%) on average, 13 of them by over 10, and by at most 26. Converging and vibrating the structures again in a triple-zeta basis on every atom moved 21 smaller cases' barriers by 1.2 kJ/mol (1.4%) on average, and by at most 4. The forces leave out the grid's response. Adding it, on a finer grid, moved 34 structures' free energies by 0.3 kJ/mol on average (0.4% of a typical barrier), and by at most 3.", "separate_reactants": {"about": "The zero of every level is the cluster alone at 1 mol/L, and the etchant together with its waters at 1 mol/L, each in the continuum. The etchant's waters are arranged as in a further search, for forms with fewer hydrogen bonds, whose softer vibrations lower the free energy. ", "cluster": {"centre": "Si2", "centre's_charge": 0.52, "centre's_neighbours": [{"atoms": "Si2–Si5", "group": "SiH₃, which leaves", "length_ang": 2.355, "bond_order": 0.95, "charge": 0.36}, {"atoms": "Si2–O1", "group": "OH", "length_ang": 1.682, "bond_order": 0.74, "charge": -0.9, "hydrogen_bonds_accepted": 0, "angle_from_the_leaving_atom": 111}, {"atoms": "Si2–Si3", "group": "SiH₃", "length_ang": 2.348, "bond_order": 0.97, "charge": 0.39, "angle_from_the_leaving_atom": 110}, {"atoms": "Si2–Si4", "group": "SiH₃", "length_ang": 2.355, "bond_order": 0.95, "charge": 0.36, "angle_from_the_leaving_atom": 109}], "highest_filled_eV": -9.275, "lowest_empty_eV": 0.667}, "etchant_with_its_waters": {"molecules": "HF₂⁻ + 3 H₂O", "highest_filled_eV": -11.33, "imaginary_modes_counted_as_real_per_cm": ["52i"]}}, "mechanism": "associative: the centre takes a new group, and the bond breaks afterwards", "lowest_path_found": [{"point": "the reactants' complex", "molecules": "Si₄H₁₀O + HF₂⁻ + 3 H₂O", "free_energy_at_25_C_kJ_per_mol": {"ωB97M-V": 28.0, "PBE0-D3(BJ)": 22.8, "r²SCAN-D4": 18.7, "LC-ωPBE-D3(BJ)": 30.1, "CCSD(T)": 32.0, "ωB97M-V in C-PCM": 25.5}, "energy_without_thermal_terms_by_ωB97M-V_kJ_per_mol": -39.1, "centre": "Si2", "centre's_charge": 0.5, "centre's_neighbours": [{"atoms": "Si2–Si5", "group": "SiH₃, which leaves", "length_ang": 2.354, "bond_order": 0.95, "charge": 0.36}, {"atoms": "Si2–O1", "group": "OH", "length_ang": 1.674, "bond_order": 0.74, "charge": -0.87, "hydrogen_bonds_accepted": 2, "angle_from_the_leaving_atom": 110}, {"atoms": "Si2–Si3", "group": "SiH₃", "length_ang": 2.347, "bond_order": 0.97, "charge": 0.38, "angle_from_the_leaving_atom": 110}, {"atoms": "Si2–Si4", "group": "SiH₃", "length_ang": 2.354, "bond_order": 0.95, "charge": 0.36, "angle_from_the_leaving_atom": 109}]}, {"point": "saddle 1", "what": "Between the two ends of its descents, Si2–F6 forms.", "unstable_mode_per_cm": "120i", "that_mode_mostly_changes": ["Si2–F6"], "free_energy_at_25_C_kJ_per_mol": {"ωB97M-V": 64.5, "PBE0-D3(BJ)": 66.3, "r²SCAN-D4": 60.1, "LC-ωPBE-D3(BJ)": 71.0, "CCSD(T)": 77.2, "ωB97M-V in C-PCM": 56.8}, "energy_without_thermal_terms_by_ωB97M-V_kJ_per_mol": -10.8, "centre": "Si2", "centre's_charge": 0.61, "centre's_neighbours": [{"atoms": "Si2–Si5", "group": "SiH₃, which leaves", "length_ang": 2.39, "bond_order": 0.89, "charge": 0.27}, {"atoms": "Si2–O1", "group": "OH", "length_ang": 1.701, "bond_order": 0.69, "charge": -0.86, "hydrogen_bonds_accepted": 1, "angle_from_the_leaving_atom": 96}, {"atoms": "Si2–Si3", "group": "SiH₃", "length_ang": 2.343, "bond_order": 0.94, "charge": 0.38, "angle_from_the_leaving_atom": 102}, {"atoms": "Si2–Si4", "group": "SiH₃", "length_ang": 2.346, "bond_order": 0.95, "charge": 0.34, "angle_from_the_leaving_atom": 99}, {"atoms": "Si2–F6", "group": "F", "length_ang": 2.218, "bond_order": 0.17, "charge": -0.71, "hydrogen_bonds_accepted": 1, "angle_from_the_leaving_atom": 174}]}, {"point": "intermediate 1", "what": "an adduct", "molecules": "Si₄H₁₀OF⁻ + HF + 3 H₂O", "free_energy_at_25_C_kJ_per_mol": {"ωB97M-V": 47.5, "PBE0-D3(BJ)": 56.6, "r²SCAN-D4": 50.7, "LC-ωPBE-D3(BJ)": 55.7, "CCSD(T)": 59.0, "ωB97M-V in C-PCM": 45.7}, "energy_without_thermal_terms_by_ωB97M-V_kJ_per_mol": -25.2, "centre": "Si2", "centre's_charge": 0.51, "centre's_neighbours": [{"atoms": "Si2–Si5", "group": "SiH₃, which leaves", "length_ang": 2.339, "bond_order": 0.97, "charge": 0.4}, {"atoms": "Si2–O1", "group": "OH", "length_ang": 1.79, "bond_order": 0.55, "charge": -0.85, "hydrogen_bonds_accepted": 1, "angle_from_the_leaving_atom": 98}, {"atoms": "Si2–Si3", "group": "SiH₃", "length_ang": 2.342, "bond_order": 0.97, "charge": 0.39, "angle_from_the_leaving_atom": 117}, {"atoms": "Si2–Si4", "group": "SiH₃", "length_ang": 2.343, "bond_order": 0.96, "charge": 0.38, "angle_from_the_leaving_atom": 118}, {"atoms": "Si2–F6", "group": "F", "length_ang": 2.145, "bond_order": 0.2, "charge": -0.65, "hydrogen_bonds_accepted": 2, "angle_from_the_leaving_atom": 80}]}, {"point": "held point 1", "what": "No lower saddle was found for this part, in which Si2–Si5 breaks. In its place this is the structure relaxed with Si2–Si5 held apart, from which DFT falls to the bonded side when it's let go.", "force_left_on_that_bond_eV_per_ang": 0.07, "free_energy_at_25_C_kJ_per_mol": {"ωB97M-V": 84.1, "PBE0-D3(BJ)": 88.1, "r²SCAN-D4": 81.4, "LC-ωPBE-D3(BJ)": 107.4, "CCSD(T)": 97.8, "ωB97M-V in C-PCM": 77.3}, "energy_without_thermal_terms_by_ωB97M-V_kJ_per_mol": 12.1, "centre": "Si2", "centre's_charge": 1.1, "centre's_neighbours": [{"atoms": "Si2–Si5", "group": "SiH₃, which leaves", "length_ang": 3.818, "bond_order": 0.07, "charge": -0.28}, {"atoms": "Si2–O1", "group": "OH", "length_ang": 1.655, "bond_order": 0.75, "charge": -0.9, "hydrogen_bonds_accepted": 1, "angle_from_the_leaving_atom": 95}, {"atoms": "Si2–Si3", "group": "SiH₃", "length_ang": 2.356, "bond_order": 0.93, "charge": 0.33, "angle_from_the_leaving_atom": 67}, {"atoms": "Si2–Si4", "group": "SiH₃", "length_ang": 2.358, "bond_order": 0.93, "charge": 0.31, "angle_from_the_leaving_atom": 71}, {"atoms": "Si2–F6", "group": "F", "length_ang": 1.651, "bond_order": 0.58, "charge": -0.6, "hydrogen_bonds_accepted": 0, "angle_from_the_leaving_atom": 164}]}, {"point": "intermediate 2", "what": "an intermediate with the bond broken and a new group on the centre", "molecules": "Si₃H₇OF + SiH₃⁻ + HF + 3 H₂O", "free_energy_at_25_C_kJ_per_mol": {"ωB97M-V": 70.6, "PBE0-D3(BJ)": 74.5, "r²SCAN-D4": 66.8, "LC-ωPBE-D3(BJ)": 92.2, "CCSD(T)": 88.1, "ωB97M-V in C-PCM": 65.4}, "energy_without_thermal_terms_by_ωB97M-V_kJ_per_mol": 4.3, "centre": "Si2", "centre's_charge": 1.1, "centre's_neighbours": [{"atoms": "Si2–Si5", "group": "SiH₃, which leaves", "length_ang": 3.955, "bond_order": 0, "charge": -0.23}, {"atoms": "Si2–O1", "group": "OH", "length_ang": 1.646, "bond_order": 0.79, "charge": -0.89, "hydrogen_bonds_accepted": 1, "angle_from_the_leaving_atom": 77}, {"atoms": "Si2–Si3", "group": "SiH₃", "length_ang": 2.356, "bond_order": 0.94, "charge": 0.34, "angle_from_the_leaving_atom": 72}, {"atoms": "Si2–Si4", "group": "SiH₃", "length_ang": 2.36, "bond_order": 0.93, "charge": 0.33, "angle_from_the_leaving_atom": 76}, {"atoms": "Si2–F7", "group": "F", "length_ang": 1.652, "bond_order": 0.57, "charge": -0.6, "hydrogen_bonds_accepted": 0, "angle_from_the_leaving_atom": 177}]}, {"point": "saddle 2", "what": "Between the two ends of its descents, H21 moves from F6 to O9 and H24 moves from O9 to Si5.", "unstable_mode_per_cm": "419i", "that_mode_mostly_changes": ["Si5–H24", "O9–H24", "F6–H21"], "free_energy_at_25_C_kJ_per_mol": {"ωB97M-V": 77.6, "PBE0-D3(BJ)": 80.4, "r²SCAN-D4": 67.8, "LC-ωPBE-D3(BJ)": 95.0, "CCSD(T)": 97.3, "ωB97M-V in C-PCM": 72.1}, "energy_without_thermal_terms_by_ωB97M-V_kJ_per_mol": 13.2, "centre": "Si2", "centre's_charge": 1.1, "centre's_neighbours": [{"atoms": "Si2–Si5", "group": "SiH₃, which leaves", "length_ang": 4.023, "bond_order": 0, "charge": -0.16}, {"atoms": "Si2–O1", "group": "OH", "length_ang": 1.649, "bond_order": 0.79, "charge": -0.9, "hydrogen_bonds_accepted": 1, "angle_from_the_leaving_atom": 82}, {"atoms": "Si2–Si3", "group": "SiH₃", "length_ang": 2.361, "bond_order": 0.93, "charge": 0.32, "angle_from_the_leaving_atom": 72}, {"atoms": "Si2–Si4", "group": "SiH₃", "length_ang": 2.359, "bond_order": 0.94, "charge": 0.35, "angle_from_the_leaving_atom": 72}, {"atoms": "Si2–F7", "group": "F", "length_ang": 1.649, "bond_order": 0.58, "charge": -0.6, "hydrogen_bonds_accepted": 0, "angle_from_the_leaving_atom": 171}], "other_changing_bonds": [{"atoms": "Si5–H24", "length_ang": 2.017, "bond_order": 0.38}, {"atoms": "F6–H21", "length_ang": 1.256, "bond_order": 0.31}, {"atoms": "O9–H21", "length_ang": 1.115, "bond_order": 0.52}, {"atoms": "O9–H24", "length_ang": 1.113, "bond_order": 0.53}], "other_imaginary_modes_counted_as_real_per_cm": ["12i"]}, {"point": "the products' complex", "molecules": "Si₃H₇OF₂⁻ + SiH₄ + 3 H₂O", "free_energy_at_25_C_kJ_per_mol": {"ωB97M-V": -85.6, "PBE0-D3(BJ)": -50.8, "r²SCAN-D4": -71.5, "LC-ωPBE-D3(BJ)": -61.3, "CCSD(T)": -71.4, "ωB97M-V in C-PCM": -87.4}, "energy_without_thermal_terms_by_ωB97M-V_kJ_per_mol": -154.9, "centre": "Si2", "centre's_charge": 1.19, "centre's_neighbours": [{"atoms": "Si2–Si5", "group": "SiH₄, which leaves", "length_ang": 4.222, "bond_order": 0, "charge": 0.57}, {"atoms": "Si2–O1", "group": "OH", "length_ang": 1.697, "bond_order": 0.68, "charge": -0.85, "hydrogen_bonds_accepted": 1}, {"atoms": "Si2–Si3", "group": "SiH₃", "length_ang": 2.357, "bond_order": 0.91, "charge": 0.3}, {"atoms": "Si2–Si4", "group": "SiH₃", "length_ang": 2.359, "bond_order": 0.91, "charge": 0.29}, {"atoms": "Si2–F6", "group": "F", "length_ang": 1.779, "bond_order": 0.43, "charge": -0.67, "hydrogen_bonds_accepted": 0}, {"atoms": "Si2–F7", "group": "F", "length_ang": 1.775, "bond_order": 0.42, "charge": -0.64, "hydrogen_bonds_accepted": 1}]}], "barrier": {"at_25_C_kJ_per_mol": {"ωB97M-V": 84.1, "PBE0-D3(BJ)": 88.1, "r²SCAN-D4": 81.4, "LC-ωPBE-D3(BJ)": 107.4, "CCSD(T)": 97.8, "ωB97M-V in C-PCM": 77.3}, "range_over_the_methods_kJ_per_mol": 30.1, "that_range_as_percent_of_ωB97M-V's_barrier": 36, "by_ωB97M-V_it_runs": "from the separate reactants to held point 1", "its_parts_by_ωB97M-V_kJ_per_mol": {"energy_in_a_vacuum": -38.0, "the_continuum": 50.1, "zero_point_energy": 8.3, "thermal_enthalpy": -6.5, "minus_T_times_entropy": 70.2}, "the_same_rise_by_the_structures'_B3LYP-D4_kJ_per_mol": 102.6}, "rates": [{"celsius": 25, "barrier_by_ωB97M-V_kJ_per_mol": 84.1, "log10_of_the_rate_per_second_with_1_mol_per_L_of_etchant": {"ωB97M-V": -1.9, "PBE0-D3(BJ)": -2.6, "r²SCAN-D4": -1.5, "LC-ωPBE-D3(BJ)": -6.0, "CCSD(T)": -4.3, "ωB97M-V in C-PCM": -0.7}, "log10_of_the_dilute_rate_constant_from_the_separate_reactants_by_ωB97M-V_L_per_mol_s": -1.9}, {"celsius": 80, "barrier_by_ωB97M-V_kJ_per_mol": 96.4, "log10_of_the_rate_per_second_with_1_mol_per_L_of_etchant": {"ωB97M-V": -1.4, "PBE0-D3(BJ)": -2.0, "r²SCAN-D4": -1.0, "LC-ωPBE-D3(BJ)": -4.8, "CCSD(T)": -3.4, "ωB97M-V in C-PCM": -0.4}}], "another_path": {"mechanism": "associative: the centre takes a new group, and the bond breaks afterwards", "points": ["the reactants' complex", "saddle 1", "intermediate 1", {"point": "saddle 3", "what": "Between the two ends of its descents, Si2–Si5 breaks and H11 moves from O1 to Si5.", "unstable_mode_per_cm": "55i", "that_mode_mostly_changes": ["Si2–Si5", "Si5–H11"], "free_energy_at_25_C_kJ_per_mol": {"ωB97M-V": 87.5, "PBE0-D3(BJ)": 91.9, "r²SCAN-D4": 86.8, "LC-ωPBE-D3(BJ)": 110.1, "CCSD(T)": 97.0, "ωB97M-V in C-PCM": 83.7}, "energy_without_thermal_terms_by_ωB97M-V_kJ_per_mol": 20.7, "centre": "Si2", "centre's_charge": 1.1, "centre's_neighbours": [{"atoms": "Si2–Si5", "group": "SiH₃, which leaves", "length_ang": 3.659, "bond_order": 0.08, "charge": -0.25}, {"atoms": "Si2–O1", "group": "OH", "length_ang": 1.669, "bond_order": 0.7, "charge": -0.87, "hydrogen_bonds_accepted": 2, "angle_from_the_leaving_atom": 63}, {"atoms": "Si2–Si3", "group": "SiH₃", "length_ang": 2.358, "bond_order": 0.93, "charge": 0.33, "angle_from_the_leaving_atom": 80}, {"atoms": "Si2–Si4", "group": "SiH₃", "length_ang": 2.358, "bond_order": 0.93, "charge": 0.32, "angle_from_the_leaving_atom": 80}, {"atoms": "Si2–F6", "group": "F", "length_ang": 1.641, "bond_order": 0.61, "charge": -0.59, "hydrogen_bonds_accepted": 0, "angle_from_the_leaving_atom": 165}], "other_changing_bonds": [{"atoms": "Si5–H11", "length_ang": 2.313, "bond_order": 0.15}]}, "the products' complex"], "barrier_at_25_C_kJ_per_mol": {"ωB97M-V": 87.5, "PBE0-D3(BJ)": 91.9, "r²SCAN-D4": 86.8, "LC-ωPBE-D3(BJ)": 110.1, "CCSD(T)": 97.0, "ωB97M-V in C-PCM": 83.7}}, "net_reaction": {"about": "That bond's reaction with the neutral reagent, between separate molecules in the continuum with no explicit water, each at 1 mol/L but for water, which is pure. Against eight measured equilibria, ωB97M-V's net reactions are 28 kJ/mol (109%) too favourable for the four in which HF replaces a borate's OH, and 6 (47%) off on average for the rest. Against the NBS tables (Wagman et al., J. Phys. Chem. Ref. Data 11, Suppl. 2, 1982), ωB97M-V in SMD hydrates a lone HF 14 kJ/mol (43%) too weakly, and a water 4 kJ/mol (16%) too strongly, which by itself makes the side with HF too high.", "smiles": "F + O[Si]([SiH3])([SiH3])[SiH3] >> O[Si](F)([SiH3])[SiH3] + [SiH4]", "free_energy_at_25_C_kJ_per_mol": {"ωB97M-V": -133.3, "PBE0-D3(BJ)": -108.3, "r²SCAN-D4": -126.1, "LC-ωPBE-D3(BJ)": -116.9, "CCSD(T)": -126.3, "ωB97M-V in C-PCM": -134.7}, "energy_without_thermal_terms_by_ωB97M-V_kJ_per_mol": -126.2}, "other_saddles_or_held_points": {"about": "These are the structures' own B3LYP-D4 energies, with no thermal terms, above the reactants' complex. None is on the paths above.", "list": [{"between": ["the products' complex", "an intermediate with the bond broken and a new group on the centre"], "is_a_saddle": true, "energy_kJ_per_mol": 91.0, "changing_bonds_ang": ["O–H 1.05", "Si–H 1.85", "O–H 1.49", "O–H 1.24"]}, {"between": ["an adduct", "a side reaction's product"], "is_a_saddle": true, "energy_kJ_per_mol": 91.9, "changing_bonds_ang": ["O–Si 1.83", "O–H 1.47", "O–H 1.05", "O–H 1.23", "O–H 1.19"]}, {"between": ["intermediate 1", "an adduct"], "is_a_saddle": true, "energy_kJ_per_mol": 92.2, "changing_bonds_ang": ["Si–F 2.10", "F–H 1.30", "O–H 1.09"]}, {"between": ["an intermediate with the bond broken and a new group on the centre", "a side reaction's product"], "is_a_saddle": true, "energy_kJ_per_mol": 94.8, "changing_bonds_ang": ["O–Si 2.61", "Si–Si 3.59"]}, {"between": ["the reactants' complex", "intermediate 2"], "is_a_saddle": true, "energy_kJ_per_mol": 97.5, "changing_bonds_ang": ["Si–Si 3.25", "F–H 1.01", "O–H 1.44"]}]}, "starts_in_the_search": 8429, "doubts": ["Some of these results are doubtful; see the notes after them."], "series": ["Si–SiH₃, with OH or SiH₃ on the centre, in which what changes is the number of SiH₃ groups on the centre", "Si(OH)–SiH₃, with SiH₃ or GeH₃ on the centre, in which what changes is the number of GeH₃ groups on the centre", "M(OH) with three M′H₃ groups, one of which leaves, in which what changes is the elements M and M′", "Si(SiH₃)(OH)R–SiH₃, in which what changes is the group R on the centre", "Si(SiH₃)₂(OH)–SiH₃ with each etchant"], "structures_ang": {"the separate cluster": ["O 1.769 0.957 -0.796", "Si 0.400 0.199 -0.180", "Si 0.738 -2.098 -0.523", "Si 0.139 0.630 2.121", "Si -1.545 0.896 -1.312", "H 1.812 1.925 -0.749", "H 1.955 -2.570 0.191", "H -0.440 -2.839 0.001", "H 0.890 -2.403 -1.970", "H 1.317 0.153 2.893", "H -0.026 2.088 2.373", "H -1.073 -0.075 2.619", "H -1.761 2.358 -1.143", "H -2.724 0.178 -0.758", "H -1.449 0.602 -2.767"], "the reactants' complex": ["O -0.105 -0.167 -0.047", "Si 0.189 1.365 0.561", "Si -0.767 2.864 -0.972", "Si -0.805 1.635 2.677", "Si 2.505 1.750 0.734", "F -1.086 -3.244 -2.283", "F -0.137 -4.241 -0.456", "O 0.623 -1.105 -2.624", "O -2.523 -1.228 -1.058", "O 0.703 -2.335 1.212", "H 0.227 -0.967 0.462", "H -2.232 2.637 -1.089", "H -0.155 2.703 -2.318", "H -0.536 4.258 -0.508", "H -0.557 3.015 3.174", "H -2.275 1.414 2.607", "H -0.235 0.673 3.658", "H 2.753 3.111 1.283", "H 3.136 0.754 1.642", "H 3.162 1.649 -0.597", "H -0.600 -3.772 -1.347", "H 0.433 -0.675 -1.765", "H 0.041 -1.893 -2.609", "H -1.752 -0.768 -0.667", "H -2.112 -1.977 -1.538", "H 1.671 -2.382 1.255", "H 0.432 -3.075 0.614"], "saddle 1": ["O 0.509 1.369 -0.003", "Si 0.201 0.225 -1.223", "Si -0.937 0.904 -3.155", "Si -0.126 -2.020 -0.628", "Si 2.463 0.080 -1.980", "F -1.855 0.588 -0.475", "F -2.756 2.135 3.130", "O -2.348 0.071 1.968", "O -0.140 -1.104 3.061", "O 1.969 0.346 2.090", "H -0.326 1.649 0.408", "H -1.385 2.317 -3.011", "H -2.133 0.066 -3.440", "H -0.076 0.849 -4.374", "H 0.937 -2.489 0.305", "H 0.016 -2.831 -1.874", "H -1.440 -2.360 -0.021", "H 2.605 -0.932 -3.070", "H 2.977 1.365 -2.547", "H 3.441 -0.316 -0.920", "H -2.571 1.254 2.627", "H -1.538 -0.361 2.343", "H -2.155 0.250 0.995", "H 0.662 -0.609 2.755", "H -0.154 -0.990 4.024", "H 1.510 0.763 1.321", "H 2.650 -0.218 1.693"], "intermediate 1": ["O -0.139 -2.175 -2.344", "Si 0.100 -1.124 -0.914", "Si 2.437 -1.098 -0.767", "Si -0.929 0.864 -1.606", "Si -1.035 -2.454 0.641", "F 0.340 0.059 0.859", "F -2.342 -2.942 -3.032", "O -0.323 3.639 2.556", "O 1.642 2.325 1.169", "O -1.557 1.076 2.497", "H 0.352 -1.922 -3.141", "H 2.967 0.291 -0.838", "H 3.085 -1.873 -1.865", "H 2.896 -1.689 0.520", "H -2.113 1.183 -0.762", "H 0.009 2.016 -1.513", "H -1.403 0.797 -3.019", "H -2.192 -1.724 1.224", "H -0.129 -2.831 1.760", "H -1.560 -3.718 0.051", "H -1.429 -2.622 -2.750", "H 0.441 3.243 2.065", "H 0.035 3.882 3.423", "H 1.186 1.458 1.012", "H 1.785 2.694 0.285", "H -0.904 0.655 1.893", "H -1.219 1.991 2.598"], "held point 1": ["O -0.510 -0.285 -1.578", "Si -1.193 -1.095 -0.307", "Si -0.595 -3.374 -0.257", "Si -1.131 0.165 1.686", "Si 2.114 -1.753 1.485", "F -2.781 -1.078 -0.759", "F 1.835 2.916 -0.199", "O -0.484 3.573 -0.237", "O -1.677 2.144 -2.139", "O 2.013 0.327 -1.167", "H 0.461 -0.027 -1.496", "H 0.548 -3.649 -1.163", "H -0.269 -3.832 1.116", "H -1.751 -4.191 -0.736", "H -2.372 0.992 1.759", "H -1.116 -0.722 2.877", "H 0.029 1.086 1.740", "H 3.305 -1.035 2.119", "H 2.781 -3.109 1.286", "H 1.375 -2.075 2.774", "H 0.850 3.207 -0.222", "H -0.970 3.067 -0.953", "H -0.576 4.512 -0.465", "H -2.631 2.040 -1.996", "H -1.298 1.242 -2.002", "H 2.007 1.232 -0.791", "H 2.037 -0.281 -0.375"], "intermediate 2": ["O -0.214 -1.486 0.162", "Si 1.063 -1.424 -0.873", "Si 0.393 -0.509 -2.938", "Si 3.015 -0.558 0.132", "Si 0.233 2.396 -0.274", "F -2.143 0.691 3.145", "F 1.420 -3.002 -1.211", "O -2.802 -0.880 -0.474", "O 0.007 -0.824 2.700", "O -2.626 1.401 0.952", "H -0.107 -1.239 1.132", "H 1.513 0.272 -3.525", "H -0.792 0.371 -2.785", "H 0.045 -1.599 -3.893", "H 2.692 0.197 1.370", "H 3.734 0.329 -0.817", "H 3.930 -1.676 0.501", "H 1.011 1.156 -0.725", "H 1.379 3.035 0.506", "H 0.425 3.187 -1.566", "H 0.785 -0.257 2.822", "H -2.775 0.572 0.414", "H -1.887 -1.190 -0.268", "H -0.767 -0.248 2.917", "H -3.390 -1.546 -0.086", "H -1.756 1.798 0.574", "H -2.383 1.036 2.108"], "saddle 2": ["O -0.081 -1.795 0.150", "Si 0.941 -1.464 -1.101", "Si -0.027 0.050 -2.632", "Si 3.102 -1.035 -0.255", "Si 0.923 2.194 0.575", "F -2.094 0.284 3.114", "F 1.111 -2.856 -1.967", "O -2.570 -1.248 -0.434", "O 0.109 -0.215 2.394", "O -2.759 1.190 0.746", "H 0.043 -0.914 1.696", "H 1.033 0.730 -3.421", "H -0.861 1.065 -1.947", "H -0.887 -0.718 -3.574", "H 3.063 -0.366 1.066", "H 3.851 -0.188 -1.217", "H 3.820 -2.332 -0.115", "H 1.636 1.794 -0.707", "H 1.866 3.289 1.040", "H -0.174 3.055 -0.032", "H -0.926 -0.003 2.751", "H -2.692 -0.344 -0.035", "H -1.065 -1.659 -0.032", "H 0.412 0.678 1.802", "H -3.238 -1.809 -0.013", "H -1.988 1.715 0.474", "H -2.548 0.901 1.675"], "the products' complex": ["O 1.405 -0.218 -0.151", "Si 0.863 0.846 1.056", "Si 1.712 0.589 3.239", "Si -0.606 2.604 0.493", "Si -0.161 0.325 -3.008", "F 2.217 1.949 0.716", "F -0.472 -0.279 1.375", "O 0.904 -2.859 -0.507", "O -2.802 -0.867 0.138", "O -1.772 -3.055 -1.307", "H 2.210 0.086 -0.595", "H 1.015 -0.429 4.076", "H 1.637 1.879 3.989", "H 3.156 0.210 3.211", "H -0.533 3.672 1.535", "H -0.223 3.255 -0.792", "H -2.044 2.224 0.379", "H -1.138 0.487 -1.908", "H 0.945 1.298 -2.855", "H 0.375 -1.056 -3.025", "H -2.189 -2.301 -0.835", "H 1.085 -1.899 -0.342", "H -0.850 0.585 -4.299", "H -0.827 -3.008 -1.035", "H -2.982 -0.144 -0.482", "H 1.040 -3.289 0.351", "H -1.965 -0.604 0.581"], "saddle 3": ["O -0.421 -0.591 -0.850", "Si -1.795 0.129 -0.236", "Si -3.094 -1.369 1.041", "Si -1.318 2.191 0.804", "Si 0.700 -0.983 2.199", "F -2.621 0.471 -1.612", "F 2.746 -0.656 -3.329", "O 1.618 0.926 -1.921", "O 2.844 1.540 0.421", "O 0.371 -2.247 -3.031", "H 0.099 -0.893 -0.033", "H -2.979 -1.031 2.482", "H -4.527 -1.265 0.650", "H -2.646 -2.769 0.825", "H -0.977 1.979 2.233", "H -0.175 2.858 0.127", "H -2.504 3.088 0.730", "H 1.404 -2.238 2.696", "H -0.105 -0.675 3.450", "H 1.846 -0.005 2.477", "H 2.301 0.044 -2.710", "H 0.828 0.431 -1.598", "H 2.110 1.167 -1.092", "H 2.626 2.447 0.688", "H 2.438 0.978 1.110", "H 0.014 -1.720 -2.287", "H 1.219 -1.809 -3.234"]}, "notes_on_the_results": {"doubts": ["The highest point of the climb is held point 1, and no saddle, so the barrier is only a rough one."]}, "run_times": ["search by a learned potential (OrbMol-v2) plus a model of solvation (27 atoms): 791 s on 32 vCPUs (AMD EPYC).", "convergence of saddles, with the descents to their ends, by B3LYP-D4 in C-PCM water, in PySCF, 9 runs (27 atoms): 456 to 1,508 s each on 8 vCPUs (AMD EPYC).", "relaxation of the lowest candidates by B3LYP-D4 in C-PCM water, in PySCF, 5 runs (27 atoms): 49 to 610 s each on 8 vCPUs (AMD EPYC, Intel Xeon).", "vibrations by B3LYP-D4 in C-PCM water, in PySCF, 9 runs (15 to 27 atoms): 125 to 1,006 s each on 16 vCPUs (AMD EPYC).", "def2-TZVPD single points in PySCF, in four functionals in SMD water, and in ωB97M-V also in C-PCM and a vacuum, 16 runs (2 to 27 atoms): 11 to 1,227 s each on 4 vCPUs (AMD EPYC, Intel Xeon).", "search by a learned potential (OrbMol-v2) plus a model of solvation, 5 runs (12 to 27 atoms): 21 to 1,080 s each on 16 vCPUs (AMD EPYC, Intel Xeon).", "relaxed scan of a bond by B3LYP-D4 in C-PCM water, in PySCF (27 atoms): 657 s on 8 vCPUs (AMD EPYC).", "relaxation of the lowest candidates by B3LYP-D4 in C-PCM water, in PySCF, 8 runs (2 to 15 atoms): 12 to 141 s each on 4 vCPUs (AMD EPYC, Intel Xeon).", "vibrations by B3LYP-D4 in C-PCM water, in PySCF, 6 runs (2 to 12 atoms): 7 to 212 s each on 4 vCPUs (AMD EPYC, Intel Xeon).", "search by a learned potential (OrbMol-v2) plus a model of solvation, 2 runs (2 to 5 atoms): 11 to 16 s each on 4 vCPUs (AMD EPYC)."]}